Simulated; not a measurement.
{"formula": "BaRh5Sb3", "space_group": "Cmcm", "property": "orbital make-up of the electronic states", "method": {"name": "r²SCAN, with Löwdin's projections of the states", "program": "our DFT code", "known_error": "In our tests on 61 crystals, our DFT code and VASP agreed within 0.05 eV on a centre and 1 point on a share nine times in ten, but another choice of orbitals often changes a share by 10 to 60% of itself, and typically moves a centre by 0.1 eV, or by 0.3 for an early metal's d and 0.7 for a metal's p."}, "notes": ["Our DFT code projects the states on free atoms' orbitals, made orthogonal by Löwdin's method, and our own script averages over energy, so counts and shares are approximate.", "A shell's centre is the mean energy of the middle 80% of its filled states, over all its element's atoms, and its marks are the means around their 10% and 90% points. Its count includes its share of the bonds, so a formally empty shell has one too.", "Energies are from the Fermi level, and states are counted down to −12 eV, or −17 for Ba 5p, Sb 5s and Sb 5p. A shell may have gaps between its marks, so its centre is a mean and needn't be a level. Weight in a distant band can pull a mark far out, and the centre too.", "Densities of states are of both spins, and are converged to about 5%, except beside narrow peaks and in dips. Those at the Fermi level are averaged over about 0.1 eV, so beside a steep edge they take in its tail.", "The rest of the states lies in shells that aren't named, such as most elements' outer s, or in no orbital, as between the atoms. Most metals' empty p shells aren't projected on, so their neighbours' counts and shares take in part of that weight.", "The empty d shell of Ba is projected on for the shares, and not for the counts.", "The d shell of Ba is wide enough to take in part of the neighbours' states, so its weight at the Fermi level can be too high.", "These states are calculated without spin–orbit coupling, which would split Ba 5p and Sb 5p."], "structure": {"cell": {"a": 4.183, "b": 13.375, "c": 13.176}, "sites": [["Ba", "4c", 0, 0.1766, 0.25], ["Rh", "4a", 0, 0, 0], ["Rh", "8f", 0, 0.1918, 0.5682], ["Rh", "8f", 0, 0.448, 0.1394], ["Sb", "4c", 0, 0.9051, 0.25], ["Sb", "8f", 0, 0.3794, 0.5416]], "relaxed_in": "r²SCAN", "starting_structure": "a calculated one from the Alexandria database"}, "values": {"filled_shells": {"Ba 5p": {"electrons_per_atom": 6.0, "centre_eV": -13.67, "lower_mark_eV": -13.9, "upper_mark_eV": -13.1}, "Rh 4d": {"electrons_per_atom": 8.5, "centre_eV": -2.37, "lower_mark_eV": -4.7, "upper_mark_eV": -0.8}, "Sb 5s": {"electrons_per_atom": 1.5, "centre_eV": -10.24, "lower_mark_eV": -11.2, "upper_mark_eV": -5.9}, "Sb 5p": {"electrons_per_atom": 3.4, "centre_eV": -3.97, "lower_mark_eV": -5.8, "upper_mark_eV": -1.1}}, "states_at_the_fermi_level_per_eV_per_atom": 0.49, "mean_states_per_eV_per_atom_in_ranges_from_the_fermi_level": {"−1.5 to 0 eV": 1.17, "−0.3 to 0 eV": 0.5, "0 to 0.3 eV": 0.47, "0 to 1.5 eV": 0.49}, "shares_at_the_fermi_level_percent": {"Rh 4d": 67, "Sb 5p": 20, "Ba 5d": 5, "Sb 5s": 2, "the rest": 6}, "states_at_the_fermi_level_per_eV_per_atom_of_its_element": {"Ba 5d": 0.24, "Rh 4d": 0.59, "Sb 5s": 0.024, "Sb 5p": 0.29}}, "ground_state": {"method": "r²SCAN", "program": "our DFT code", "energy_above_hull_meV_per_atom": 0, "magnetic_order": "none"}, "notes_on_the_results": {"notes": ["Within 1.5 eV of the Fermi level the density of states, per eV and atom and averaged over about 0.1 eV, is highest (1.93) at −1.20 eV. Within 1.5 eV of the Fermi level it is lowest (0.40) at +0.65 eV."]}, "run_times": {"this_property": ["Our DFT code, r²SCAN single point with density of states, 2 runs (18 atoms, 243 k-points, 1,445-point k-mesh for the density of states): 75 to 78 s each on 16 vCPUs (AMD EPYC).", "Of these, the runs added for the analysis of the shells (methods run: r²SCAN) used 20 vCPU-minutes.", "Of these, the runs added for the analysis of the Fermi level (methods run: r²SCAN) used 21 vCPU-minutes.", "A calculation may also rest on runs that weren't added for it."]}}